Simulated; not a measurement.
{"material": "amorphous Si₀.₈B₀.₂O₁.₉ on InGaAs₂", "family": "amorphous insulators on silicon, germanium and other cubic channels", "design": {"channel": "InGaAs2", "host": "Si", "guest": "B", "share": 0.2, "nitrogen": 0}, "what": "one periodic stack of amorphous Si₀.₈B₀.₂O₁.₉ and InGaAs₂(001), with two interfaces", "formula": "Ga24In24As40B12O126Si48", "method": "A stack is periodic, with two abrupt interfaces on InGaAs₂(001), and has no native oxide, interlayer, hydrogen or fixed charge. Both of the channel's faces end in Ga and In. The insulator has just enough extra anions to take the electrons of the faces' cut bonds. The channel is an unstrained, ordered cell of eight atoms, and not a random alloy. The insulator was melted and quenched between the faces by the learned potential PET-MAD, with every mass set to 25 u, under restraints that keep the channel whole, its back bonds free of anions, the anions apart and the film unpolarised. Then r²SCAN relaxed it for up to about eight steps at one k-point, with the channel's inner planes held, and lined up the two sides by the potentials at their atoms. The insulator's edges are medians over 6 cells of the glass alone, which PET-MAD quenched and r²SCAN relaxed. They are from PBE0 with 1/ε∞ of exact exchange, in one snapshot of PET-MAD's zero-point and 300 K vibrations. The channel's edges are HSE06's at r²SCAN's lattice, with the valence edge raised as spin–orbit coupling raises r²SCAN's. The code is our DFT code, but for the channel's lattice and spin–orbit shift and the glass's ε∞, which are VASP's.", "check_against_measurements": {"summary": "This method failed its check, against internal photoemission from one group on 12 channels and photoemission from seven groups on silicon. Between channels, a change in the insulator's conduction edge over the channel's valence edge was 0.68 eV off (root mean square), where 0.5 was allowed and predicting no change gives 0.70. A change of insulator was 0.69 eV off for electrons, against 0.64, and 0.87 for holes, against 0.92. Without silica, both were about twice as far off as predicting no change. Against internal photoemission, the conduction edges of insulators other than silica lay 0.5 eV too low on silicon, on average, and 0.5 eV too high on germanium. Barriers for holes were 0.7 eV too high on average, and Al₂O₃'s and HfO₂'s on silicon 0.9 to 2.3 eV too high. Nine of the alloy channels weren't compared, SiGe among them. The channel's gap, which the barrier for electrons subtracts, is unchecked, as are the density, the permittivity and the bonds.", "properties": {}}, "caveats": ["The potential feels no long-range field, and it sets where the ions near the interface end up, and so the interface's dipole. Melting eight pairs again in r²SCAN moved their mean barriers by up to 0.7 eV, and the standard errors leave that out.", "A stack has a gap if r²SCAN gives it over 0.3 eV at its one k-point. The others are averaged in, and the mean is unsound if they are the majority.", "By our own rule, a cell is partly crystallised if its cations' strongest Bragg peak is over half a perfect crystal's. Glassy ones have 0.15 to 0.4 of it, and some lie between.", "The hybrid's gaps of these glasses can miss those of real films by about 2 eV either way. Silica's is 9.9 eV against a measured 8.9 (Afanas'ev and Stesmans, 2000)."], "this_stack": {"electron_barrier_ev": 4.788, "hole_barrier_ev": 4.81, "r2scan_gap_at_one_k_point_ev": 1.414}, "mean_of_all_stacks": {"electron_barrier_ev": 4.721, "hole_barrier_ev": 4.878, "percent_with_a_gap": 90.0}, "partly_crystallised": false, "strongest_bragg_peak_of_the_cations": 0.177, "mean_atom_of_the_channel_faces": {"bonds_to_insulator_anions": 2.062, "bonds_to_insulator_cations": 0.062, "bonds_along_the_face": 0.0, "share_with_under_four_bonds": 0.062}, "largest_force_left_ev_angstrom": 0.1, "quench_ps": 13.8, "structure_from_learned_potential": {"lattice_angstrom": [[11.782, 0.0, 0.0], [0.0, 11.782, 0.0], [0.0, 0.0, 35.434]], "sites_fractional": [["Ga", 0.0119, 0.9542, 0.419], ["In", 0.2307, 0.2499, 0.4122], ["Ga", 0.9623, 0.4704, 0.4161], ["In", 0.2715, 0.7523, 0.412], ["Ga", 0.5248, 0.0199, 0.4178], ["In", 0.7677, 0.2434, 0.3976], ["Ga", 0.5525, 0.4937, 0.418], ["In", 0.7642, 0.7752, 0.4075], ["As", 0.1069, 0.3851, 0.3722], ["As", 0.3845, 0.1287, 0.3774], ["As", 0.126, 0.864, 0.3706], ["As", 0.4106, 0.6159, 0.3778], ["As", 0.6294, 0.3802, 0.3658], ["As", 0.9159, 0.1083, 0.3739], ["As", 0.6138, 0.8879, 0.3713], ["As", 0.8876, 0.6247, 0.3746], ["Ga", 0.0051, 0.2503, 0.3315], ["In", 0.2515, 0.0037, 0.3325], ["Ga", 0.0042, 0.7475, 0.3315], ["In", 0.2581, 0.509, 0.3347], ["Ga", 0.4984, 0.2519, 0.332], ["In", 0.7591, 0.0067, 0.3319], ["Ga", 0.5023, 0.7488, 0.3329], ["In", 0.7601, 0.5125, 0.3289], ["As", 0.1151, 0.125, 0.2909], ["As", 0.385, 0.375, 0.2909], ["As", 0.1151, 0.625, 0.2909], ["As", 0.385, 0.875, 0.2909], ["As", 0.6151, 0.125, 0.2909], ["As", 0.885, 0.375, 0.2909], ["As", 0.6151, 0.625, 0.2909], ["As", 0.885, 0.875, 0.2909], ["Ga", 0.0, 0.0, 0.2494], ["In", 0.25, 0.25, 0.2494], ["Ga", 0.0, 0.5, 0.2494], ["In", 0.25, 0.75, 0.2494], ["Ga", 0.5, 0.0, 0.2494], ["In", 0.75, 0.25, 0.2494], ["Ga", 0.5, 0.5, 0.2494], ["In", 0.75, 0.75, 0.2494], ["As", 0.1151, 0.375, 0.2078], ["As", 0.385, 0.125, 0.2078], ["As", 0.1151, 0.875, 0.2078], ["As", 0.385, 0.625, 0.2078], ["As", 0.6151, 0.375, 0.2078], ["As", 0.885, 0.125, 0.2078], ["As", 0.6151, 0.875, 0.2078], ["As", 0.885, 0.625, 0.2078], ["Ga", 0.0, 0.25, 0.1662], ["In", 0.25, 0.0, 0.1662], ["Ga", 0.0, 0.75, 0.1662], ["In", 0.25, 0.5, 0.1662], ["Ga", 0.5, 0.25, 0.1662], ["In", 0.75, 0.0, 0.1662], ["Ga", 0.5, 0.75, 0.1662], ["In", 0.75, 0.5, 0.1662], ["As", 0.1151, 0.125, 0.1247], ["As", 0.385, 0.375, 0.1247], ["As", 0.1151, 0.625, 0.1247], ["As", 0.385, 0.875, 0.1247], ["As", 0.6151, 0.125, 0.1247], ["As", 0.885, 0.375, 0.1247], ["As", 0.6151, 0.625, 0.1247], ["As", 0.885, 0.875, 0.1247], ["Ga", 0.0065, 0.9985, 0.0863], ["In", 0.2487, 0.2483, 0.0804], ["Ga", 0.9963, 0.4981, 0.0831], ["In", 0.2511, 0.7514, 0.0829], ["Ga", 0.5006, 0.0002, 0.084], ["In", 0.7482, 0.2533, 0.0825], ["Ga", 0.4957, 0.504, 0.0841], ["In", 0.7502, 0.7501, 0.0843], ["As", 0.1105, 0.3825, 0.0379], ["As", 0.3865, 0.1144, 0.0419], ["As", 0.1296, 0.8948, 0.0442], ["As", 0.3827, 0.6218, 0.0403], ["As", 0.6204, 0.3996, 0.0418], ["As", 0.8815, 0.1067, 0.0464], ["As", 0.6256, 0.8815, 0.0429], ["As", 0.8795, 0.6266, 0.0419], ["Ga", 0.9567, 0.2648, 0.0127], ["In", 0.2837, 0.9705, 0.9926], ["Ga", 0.0124, 0.7621, 0.0115], ["In", 0.2124, 0.5502, 0.998], ["Ga", 0.5225, 0.2424, 0.0117], ["In", 0.769, 0.9798, 0.9957], ["Ga", 0.4955, 0.7658, 0.0058], ["In", 0.7147, 0.5572, 0.9943], ["O", 0.2686, 0.3815, 0.821], ["Si", 0.4554, 0.7589, 0.8847], ["Si", 0.911, 0.4667, 0.8315], ["Si", 0.8398, 0.8726, 0.4845], ["Si", 0.582, 0.1632, 0.5611], ["O", 0.6346, 0.6009, 0.4445], ["O", 0.9732, 0.9994, 0.756], ["Si", 0.8393, 0.2242, 0.7246], ["Si", 0.6737, 0.122, 0.7085], ["O", 0.1591, 0.4806, 0.6547], ["O", 0.1579, 0.8818, 0.5166], ["Si", 0.122, 0.5333, 0.9152], ["Si", 0.0709, 0.7746, 0.5153], ["Si", 0.003, 0.2567, 0.795], ["O", 0.5633, 0.7937, 0.9107], ["O", 0.957, 0.6989, 0.6241], ["Si", 0.624, 0.5077, 0.7113], ["O", 0.4675, 0.0141, 0.6332], ["O", 0.1953, 0.9338, 0.9451], ["O", 0.1331, 0.0353, 0.6749], ["O", 0.7809, 0.867, 0.5299], ["O", 0.6695, 0.0743, 0.5416], ["B", 0.9731, 0.0836, 0.5841], ["O", 0.9252, 0.522, 0.6666], ["O", 0.039, 0.7485, 0.7699], ["Si", 0.4816, 0.7399, 0.5408], ["Si", 0.2203, 0.9748, 0.7041], ["Si", 0.3768, 0.508, 0.5645], ["Si", 0.2561, 0.3777, 0.8661], ["O", 0.4242, 0.2914, 0.976], ["O", 0.4716, 0.806, 0.8425], ["O", 0.6259, 0.2921, 0.5529], ["O", 0.6848, 0.2756, 0.9277], ["Si", 0.748, 0.2049, 0.962], ["Si", 0.0316, 0.0125, 0.799], ["O", 0.4947, 0.4391, 0.5662], ["O", 0.165, 0.8591, 0.7191], ["Si", 0.6694, 0.7328, 0.6783], ["Si", 0.8807, 0.5312, 0.9185], ["O", 0.0211, 0.7041, 0.6964], ["O", 0.411, 0.8609, 0.9799], ["Si", 0.2349, 0.3758, 0.5033], ["O", 0.7946, 0.4687, 0.8069], ["Si", 0.4499, 0.8503, 0.8], ["O", 0.3181, 0.2693, 0.4936], ["O", 0.2317, 0.247, 0.8788], ["Si", 0.1721, 0.9985, 0.4933], ["O", 0.0995, 0.6719, 0.9842], ["O", 0.4288, 0.2029, 0.9134], ["Si", 0.5822, 0.2455, 0.4564], ["Si", 0.8036, 0.5138, 0.5382], ["Si", 0.8662, 0.7944, 0.9402], ["O", 0.5956, 0.6179, 0.6856], ["Si", 0.7875, 0.005, 0.5347], ["O", 0.1548, 0.6303, 0.4245], ["O", 0.9027, 0.2334, 0.7648], ["O", 0.7256, 0.4447, 0.6892], ["O", 0.7863, 0.9072, 0.7615], ["O", 0.4498, 0.1493, 0.5462], ["O", 0.3379, 0.8144, 0.4594], ["O", 0.9232, 0.2232, 0.4876], ["O", 0.4385, 0.8448, 0.5156], ["Si", 0.1049, 0.7413, 0.7299], ["O", 0.5193, 0.4215, 0.7167], ["Si", 0.2519, 0.2951, 0.7862], ["O", 0.6885, 0.4824, 0.561], ["Si", 0.6509, 0.4041, 0.9189], ["O", 0.4004, 0.7255, 0.7053], ["B", 0.3748, 0.7026, 0.6683], ["O", 0.611, 0.6985, 0.9697], ["O", 0.9026, 0.8416, 0.9816], ["Si", 0.8317, 0.3211, 0.4801], ["O", 0.9642, 0.3416, 0.8286], ["Si", 0.9946, 0.6468, 0.5838], ["Si", 0.928, 0.6601, 0.6663], ["O", 0.9618, 0.8068, 0.4898], ["O", 0.2825, 0.6361, 0.6603], ["O", 0.2085, 0.6535, 0.7371], ["O", 0.1083, 0.2154, 0.4487], ["O", 0.3131, 0.4638, 0.6951], ["O", 0.2273, 0.515, 0.9425], ["O", 0.6302, 0.7815, 0.6377], ["Si", 0.4841, 0.4917, 0.8948], ["Si", 0.3872, 0.1543, 0.5055], ["Si", 0.343, 0.6763, 0.7441], ["O", 0.5311, 0.7868, 0.5806], ["Si", 0.656, 0.9028, 0.7478], ["O", 0.875, 0.8951, 0.4341], ["Si", 0.3008, 0.1537, 0.9027], ["O", 0.0249, 0.7523, 0.5573], ["Si", 0.1508, 0.0538, 0.6297], ["O", 0.3383, 0.3341, 0.7534], ["B", 0.4253, 0.8657, 0.4768], ["O", 0.4569, 0.6212, 0.8846], ["B", 0.09, 0.2493, 0.5995], ["O", 0.3752, 0.4191, 0.8839], ["Si", 0.2738, 0.0388, 0.7856], ["O", 0.8596, 0.6569, 0.9361], ["O", 0.7337, 0.836, 0.9391], ["O", 0.0005, 0.4832, 0.9332], ["O", 0.0894, 0.6596, 0.8999], ["O", 0.7777, 0.6028, 0.5047], ["O", 0.134, 0.6611, 0.4991], ["O", 0.7345, 0.7816, 0.4668], ["O", 0.5745, 0.6782, 0.5135], ["O", 0.9179, 0.9413, 0.8132], ["O", 0.8791, 0.0447, 0.5661], ["Si", 0.9662, 0.6855, 0.8022], ["O", 0.0433, 0.0117, 0.6044], ["O", 0.2915, 0.0285, 0.8858], ["Si", 0.2435, 0.9086, 0.9041], ["O", 0.8459, 0.2927, 0.9787], ["O", 0.0055, 0.5138, 0.4622], ["Si", 0.0593, 0.2144, 0.491], ["O", 0.9469, 0.8377, 0.9073], ["O", 0.8788, 0.5049, 0.7388], ["O", 0.3946, 0.5552, 0.757], ["O", 0.3395, 0.9564, 0.6812], ["O", 0.5032, 0.9357, 0.4594], ["O", 0.5895, 0.1482, 0.6062], ["O", 0.8328, 0.0145, 0.4903], ["O", 0.3928, 0.6392, 0.5524], ["Si", 0.0428, 0.7759, 0.8811], ["O", 0.029, 0.1387, 0.8162], ["O", 0.6051, 0.438, 0.8766], ["O", 0.1618, 0.9721, 0.8016], ["O", 0.8446, 0.4027, 0.5155], ["O", 0.8003, 0.0838, 0.9507], ["O", 0.2755, 0.1688, 0.9494], ["O", 0.9015, 0.316, 0.6974], ["B", 0.634, 0.7735, 0.9395], ["O", 0.6999, 0.2438, 0.73], ["O", 0.0927, 0.0968, 0.5124], ["O", 0.3417, 0.8119, 0.9017], ["O", 0.5976, 0.1245, 0.6711], ["O", 0.573, 0.8582, 0.7805], ["O", 0.1439, 0.8655, 0.8757], ["O", 0.1131, 0.3215, 0.5142], ["O", 0.7038, 0.2689, 0.4767], ["O", 0.8486, 0.369, 0.4359], ["O", 0.4297, 0.7476, 0.6376], ["Si", 0.3908, 0.4412, 0.7313], ["O", 0.2213, 0.4631, 0.468], ["O", 0.0005, 0.5542, 0.812], ["O", 0.2922, 0.4488, 0.5352], ["O", 0.8361, 0.6759, 0.7859], ["O", 0.8961, 0.5655, 0.5665], ["O", 0.1182, 0.2991, 0.7738], ["O", 0.5383, 0.4665, 0.938], ["O", 0.1511, 0.4578, 0.8778], ["O", 0.2553, 0.0499, 0.7403], ["Si", 0.1709, 0.4726, 0.6093], ["B", 0.5292, 0.7717, 0.6188], ["O", 0.5214, 0.3645, 0.4463], ["O", 0.386, 0.972, 0.7989], ["O", 0.6666, 0.5566, 0.7522], ["O", 0.6461, 0.8231, 0.7113], ["O", 0.8137, 0.103, 0.7025], ["O", 0.4947, 0.1611, 0.477], ["B", 0.2519, 0.5288, 0.6713], ["O", 0.1103, 0.5758, 0.5879], ["O", 0.6509, 0.1717, 0.9934], ["O", 0.3668, 0.7643, 0.7776], ["B", 0.5505, 0.0942, 0.6373], ["O", 0.9964, 0.1986, 0.5833], ["B", 0.3829, 0.2259, 0.9491], ["O", 0.1085, 0.3607, 0.5936], ["B", 0.884, 0.9461, 0.7752], ["Si", 0.6744, 0.6636, 0.4836], ["Si", 0.13, 0.5714, 0.4642], ["O", 0.1647, 0.1887, 0.621], ["B", 0.3604, 0.9872, 0.6446], ["O", 0.7608, 0.4778, 0.9363], ["B", 0.6031, 0.404, 0.5601], ["O", 0.8754, 0.5091, 0.8738], ["O", 0.2719, 0.9943, 0.6193], ["Si", 0.7908, 0.553, 0.7708], ["O", 0.1317, 0.9794, 0.45], ["O", 0.2842, 0.1681, 0.8001], ["Si", 0.8604, 0.4467, 0.6975], ["O", 0.3031, 0.0487, 0.4966], ["O", 0.9821, 0.7487, 0.8417], ["O", 0.3083, 0.4841, 0.6032], ["O", 0.804, 0.7068, 0.6783], ["O", 0.6197, 0.1553, 0.4221], ["O", 0.6179, 0.0303, 0.7366]]}, "structure_after_r2scan": {"lattice_angstrom": [[11.782, 0.0, 0.0], [0.0, 11.782, 0.0], [0.0, 0.0, 35.434]], "sites_fractional": [["Ga", 0.9993, 0.9586, 0.4191], ["In", 0.2278, 0.2403, 0.4181], ["Ga", 0.9618, 0.4658, 0.418], ["In", 0.2633, 0.7509, 0.4128], ["Ga", 0.5191, 0.0169, 0.4198], ["In", 0.764, 0.2418, 0.3997], ["Ga", 0.5456, 0.4928, 0.4174], ["In", 0.7599, 0.7712, 0.4078], ["As", 0.1098, 0.3793, 0.3751], ["As", 0.3798, 0.126, 0.3791], ["As", 0.1183, 0.8638, 0.3717], ["As", 0.4048, 0.6164, 0.3782], ["As", 0.6271, 0.378, 0.3662], ["As", 0.9112, 0.1096, 0.3739], ["As", 0.6093, 0.8854, 0.3723], ["As", 0.8883, 0.6225, 0.3761], ["Ga", 0.0054, 0.2508, 0.3322], ["In", 0.2488, 0.0011, 0.3335], ["Ga", 0.0015, 0.7458, 0.3317], ["In", 0.2546, 0.5057, 0.3353], ["Ga", 0.4957, 0.2491, 0.3328], ["In", 0.7555, 0.0039, 0.3325], ["Ga", 0.5002, 0.7479, 0.3331], ["In", 0.7594, 0.5115, 0.3298], ["As", 0.1151, 0.125, 0.2909], ["As", 0.385, 0.375, 0.2909], ["As", 0.1151, 0.625, 0.2909], ["As", 0.385, 0.875, 0.2909], ["As", 0.6151, 0.125, 0.2909], ["As", 0.885, 0.375, 0.2909], ["As", 0.6151, 0.625, 0.2909], ["As", 0.885, 0.875, 0.2909], ["Ga", 0.0, 0.0, 0.2494], ["In", 0.25, 0.25, 0.2494], ["Ga", 0.0, 0.5, 0.2494], ["In", 0.25, 0.75, 0.2494], ["Ga", 0.5, 0.0, 0.2494], ["In", 0.75, 0.25, 0.2494], ["Ga", 0.5, 0.5, 0.2494], ["In", 0.75, 0.75, 0.2494], ["As", 0.1151, 0.375, 0.2078], ["As", 0.385, 0.125, 0.2078], ["As", 0.1151, 0.875, 0.2078], ["As", 0.385, 0.625, 0.2078], ["As", 0.6151, 0.375, 0.2078], ["As", 0.885, 0.125, 0.2078], ["As", 0.6151, 0.875, 0.2078], ["As", 0.885, 0.625, 0.2078], ["Ga", 0.0, 0.25, 0.1662], ["In", 0.25, 0.0, 0.1662], ["Ga", 0.0, 0.75, 0.1662], ["In", 0.25, 0.5, 0.1662], ["Ga", 0.5, 0.25, 0.1662], ["In", 0.75, 0.0, 0.1662], ["Ga", 0.5, 0.75, 0.1662], ["In", 0.75, 0.5, 0.1662], ["As", 0.1151, 0.125, 0.1247], ["As", 0.385, 0.375, 0.1247], ["As", 0.1151, 0.625, 0.1247], ["As", 0.385, 0.875, 0.1247], ["As", 0.6151, 0.125, 0.1247], ["As", 0.885, 0.375, 0.1247], ["As", 0.6151, 0.625, 0.1247], ["As", 0.885, 0.875, 0.1247], ["Ga", 0.0089, 0.9962, 0.0861], ["In", 0.2485, 0.2489, 0.0807], ["Ga", 0.9962, 0.4974, 0.0829], ["In", 0.2493, 0.7528, 0.0821], ["Ga", 0.4997, 0.0001, 0.0837], ["In", 0.7465, 0.2541, 0.082], ["Ga", 0.4949, 0.5037, 0.0833], ["In", 0.7506, 0.7487, 0.0841], ["As", 0.1091, 0.3799, 0.0375], ["As", 0.3785, 0.1091, 0.0412], ["As", 0.1262, 0.8929, 0.0416], ["As", 0.3778, 0.6204, 0.0392], ["As", 0.6129, 0.3925, 0.0402], ["As", 0.8815, 0.1039, 0.0474], ["As", 0.622, 0.878, 0.0431], ["As", 0.8763, 0.6207, 0.0414], ["Ga", 0.9556, 0.2603, 0.0126], ["In", 0.279, 0.9664, 0.9881], ["Ga", 0.0062, 0.7566, 0.0102], ["In", 0.2058, 0.549, 0.9968], ["Ga", 0.5217, 0.2265, 0.0111], ["In", 0.7691, 0.9753, 0.9978], ["Ga", 0.4905, 0.7644, 0.0053], ["In", 0.7101, 0.5501, 0.9946], ["O", 0.258, 0.3565, 0.8225], ["Si", 0.4421, 0.7333, 0.8838], ["Si", 0.8919, 0.4503, 0.8311], ["Si", 0.8197, 0.8813, 0.4844], ["Si", 0.5583, 0.1735, 0.5615], ["O", 0.6277, 0.6015, 0.4438], ["O", 0.9505, 0.9851, 0.755], ["Si", 0.8187, 0.211, 0.7236], ["Si", 0.6509, 0.1118, 0.7084], ["O", 0.1336, 0.4826, 0.6545], ["O", 0.142, 0.8879, 0.5183], ["Si", 0.1081, 0.5087, 0.9146], ["Si", 0.0491, 0.786, 0.5182], ["Si", 0.9844, 0.2429, 0.794], ["O", 0.5483, 0.7657, 0.9104], ["O", 0.9317, 0.6992, 0.6264], ["Si", 0.6006, 0.4929, 0.7104], ["O", 0.4385, 0.0164, 0.6345], ["O", 0.1849, 0.9104, 0.943], ["O", 0.1042, 0.0362, 0.6765], ["O", 0.7576, 0.8766, 0.5294], ["O", 0.6446, 0.0846, 0.5415], ["B", 0.9453, 0.0958, 0.5835], ["O", 0.8989, 0.509, 0.6644], ["O", 0.0189, 0.735, 0.7704], ["Si", 0.4623, 0.732, 0.5398], ["Si", 0.1914, 0.9606, 0.7017], ["Si", 0.3659, 0.5009, 0.5665], ["Si", 0.2454, 0.3484, 0.8676], ["O", 0.4582, 0.2501, 0.9652], ["O", 0.4553, 0.7911, 0.8429], ["O", 0.6038, 0.3029, 0.5557], ["O", 0.6776, 0.2614, 0.9299], ["Si", 0.7478, 0.1949, 0.9634], ["Si", 0.012, 0.9972, 0.7973], ["O", 0.4879, 0.4534, 0.5798], ["O", 0.1313, 0.8469, 0.716], ["Si", 0.6466, 0.7201, 0.6789], ["Si", 0.869, 0.5142, 0.9186], ["O", 0.9965, 0.6812, 0.6982], ["O", 0.4158, 0.8657, 0.9784], ["Si", 0.2316, 0.3763, 0.5035], ["O", 0.7749, 0.453, 0.8068], ["Si", 0.4308, 0.8348, 0.8006], ["O", 0.301, 0.2678, 0.4838], ["O", 0.2254, 0.2158, 0.8797], ["Si", 0.1586, 0.0021, 0.4938], ["O", 0.0938, 0.6695, 0.9817], ["O", 0.4339, 0.1649, 0.9031], ["Si", 0.5746, 0.2457, 0.4563], ["Si", 0.7879, 0.5215, 0.5388], ["Si", 0.8553, 0.7778, 0.9396], ["O", 0.5709, 0.6069, 0.6868], ["Si", 0.7623, 0.0146, 0.5336], ["O", 0.1415, 0.6393, 0.4292], ["O", 0.8866, 0.2214, 0.7628], ["O", 0.7008, 0.4316, 0.6872], ["O", 0.7629, 0.8949, 0.7623], ["O", 0.4279, 0.1653, 0.5443], ["O", 0.3218, 0.8272, 0.4591], ["O", 0.9112, 0.229, 0.4925], ["O", 0.4196, 0.8413, 0.5166], ["Si", 0.0814, 0.7274, 0.7298], ["O", 0.4953, 0.4067, 0.7145], ["Si", 0.2343, 0.2793, 0.7859], ["O", 0.6748, 0.4906, 0.5625], ["Si", 0.6388, 0.3876, 0.9198], ["O", 0.3797, 0.7214, 0.7062], ["B", 0.3552, 0.6976, 0.6691], ["O", 0.6064, 0.6901, 0.9708], ["O", 0.8885, 0.8294, 0.9808], ["Si", 0.8201, 0.3247, 0.4821], ["O", 0.9435, 0.3246, 0.8281], ["Si", 0.9731, 0.6582, 0.5852], ["Si", 0.9031, 0.647, 0.6671], ["O", 0.9432, 0.82, 0.4918], ["O", 0.2632, 0.6304, 0.6617], ["O", 0.1886, 0.6444, 0.7371], ["O", 0.0857, 0.2232, 0.449], ["O", 0.2881, 0.4522, 0.694], ["O", 0.2139, 0.5007, 0.9421], ["O", 0.6114, 0.7659, 0.6375], ["Si", 0.4718, 0.4688, 0.8939], ["Si", 0.3732, 0.1583, 0.5024], ["Si", 0.323, 0.6657, 0.7442], ["O", 0.5104, 0.7715, 0.5806], ["Si", 0.6339, 0.892, 0.7475], ["O", 0.8614, 0.8994, 0.4344], ["Si", 0.3026, 0.118, 0.8983], ["O", 0.0004, 0.7682, 0.5603], ["Si", 0.1164, 0.0736, 0.6325], ["O", 0.3168, 0.3225, 0.7525], ["B", 0.4122, 0.8679, 0.4779], ["O", 0.4458, 0.5958, 0.8802], ["B", 0.0521, 0.2653, 0.6012], ["O", 0.3624, 0.3927, 0.8863], ["Si", 0.2553, 0.0199, 0.7836], ["O", 0.8532, 0.6391, 0.9378], ["O", 0.724, 0.8163, 0.934], ["O", 0.987, 0.4621, 0.9336], ["O", 0.072, 0.6305, 0.8962], ["O", 0.763, 0.6111, 0.5056], ["O", 0.1082, 0.6688, 0.5037], ["O", 0.7192, 0.7862, 0.4665], ["O", 0.556, 0.6766, 0.5114], ["O", 0.9004, 0.9254, 0.8125], ["O", 0.8547, 0.054, 0.5647], ["Si", 0.9449, 0.6681, 0.8014], ["O", 0.0139, 0.0273, 0.6057], ["O", 0.2833, 0.9937, 0.882], ["Si", 0.2314, 0.8783, 0.9023], ["O", 0.8449, 0.2859, 0.9785], ["O", 0.9978, 0.5117, 0.4647], ["Si", 0.0473, 0.22, 0.4925], ["O", 0.9407, 0.8166, 0.9074], ["O", 0.8552, 0.485, 0.7374], ["O", 0.3747, 0.543, 0.7551], ["O", 0.3007, 0.9356, 0.6748], ["O", 0.4967, 0.9336, 0.462], ["O", 0.5595, 0.151, 0.6062], ["O", 0.8063, 0.0234, 0.489], ["O", 0.3739, 0.6275, 0.5487], ["Si", 0.0282, 0.7507, 0.8795], ["O", 0.011, 0.1236, 0.8142], ["O", 0.5921, 0.4115, 0.8769], ["O", 0.1418, 0.9552, 0.7993], ["O", 0.8291, 0.4106, 0.5165], ["O", 0.7996, 0.0741, 0.9513], ["O", 0.3002, 0.1246, 0.9463], ["O", 0.877, 0.301, 0.6947], ["B", 0.625, 0.7556, 0.9381], ["O", 0.68, 0.2323, 0.7304], ["O", 0.0824, 0.102, 0.5133], ["O", 0.3267, 0.7783, 0.9023], ["O", 0.576, 0.1191, 0.6709], ["O", 0.5518, 0.8436, 0.7799], ["O", 0.1335, 0.8348, 0.8733], ["O", 0.1105, 0.3234, 0.5154], ["O", 0.6922, 0.2721, 0.4787], ["O", 0.8421, 0.368, 0.4377], ["O", 0.4106, 0.7389, 0.6381], ["Si", 0.3678, 0.4287, 0.7296], ["O", 0.2161, 0.4829, 0.4756], ["O", 0.9809, 0.5368, 0.8106], ["O", 0.316, 0.4114, 0.5363], ["O", 0.8161, 0.6576, 0.7842], ["O", 0.88, 0.5737, 0.5669], ["O", 0.1006, 0.2883, 0.7743], ["O", 0.526, 0.4544, 0.9376], ["O", 0.1373, 0.4235, 0.8796], ["O", 0.2415, 0.026, 0.7381], ["Si", 0.1437, 0.4814, 0.609], ["B", 0.5097, 0.7585, 0.6189], ["O", 0.5129, 0.3638, 0.4457], ["O", 0.3667, 0.9562, 0.799], ["O", 0.6444, 0.5357, 0.7519], ["O", 0.6244, 0.8144, 0.7106], ["O", 0.7901, 0.0894, 0.7023], ["O", 0.4842, 0.1607, 0.4757], ["B", 0.2292, 0.5237, 0.6715], ["O", 0.0911, 0.591, 0.5891], ["O", 0.659, 0.1605, 0.9975], ["O", 0.3462, 0.7482, 0.7792], ["B", 0.5235, 0.0946, 0.6373], ["O", 0.9674, 0.2109, 0.5815], ["B", 0.4075, 0.1835, 0.9411], ["O", 0.0752, 0.3746, 0.5924], ["B", 0.8626, 0.9318, 0.775], ["Si", 0.6603, 0.6672, 0.4829], ["Si", 0.116, 0.5802, 0.4687], ["O", 0.1139, 0.211, 0.6285], ["B", 0.3277, 0.9945, 0.6426], ["O", 0.7473, 0.465, 0.9361], ["B", 0.5888, 0.414, 0.5658], ["O", 0.8611, 0.4928, 0.8738], ["O", 0.2428, 0.0321, 0.6192], ["Si", 0.7697, 0.534, 0.7699], ["O", 0.1178, 0.9851, 0.4507], ["O", 0.2645, 0.1499, 0.7971], ["Si", 0.8358, 0.4317, 0.6953], ["O", 0.2908, 0.0505, 0.4959], ["O", 0.9578, 0.7295, 0.8414], ["O", 0.2793, 0.4862, 0.6012], ["O", 0.7801, 0.6907, 0.6807], ["O", 0.616, 0.1544, 0.423], ["O", 0.5952, 0.0195, 0.7365]]}, "definitions": "The barrier for holes is the channel's valence edge less the insulator's, and that for electrons is the insulator's conduction edge less the channel's. By our own rule, the glass's valence edge passes over one filled level for every 20 anions, which in oxides usually puts it 0.2 to 0.7 eV under the highest, and with nitrogen can put it further. Its conduction edge passes over up to as many empty levels that are spread over fewer than ten atoms.", "run_times": ["r²SCAN and HSE06 on the channel's crystal in our DFT code (8 atoms): 279 s on 16 vCPUs (AMD EPYC).", "melt, quench and vibrations of the glass with PET-MAD, 6 runs (116 atoms): 1,017 to 2,958 s each on 4 vCPUs (AMD EPYC, Intel Xeon).", "r²SCAN relaxation of the glass in our DFT code, 6 runs (116 atoms): 87 to 425 s each on 16 vCPUs (AMD EPYC, Intel Xeon).", "levels of the glass in our DFT code, once with HSE06 and twice with dielectric-dependent PBE0, 6 runs (116 atoms): 215 to 599 s each on 16 vCPUs (AMD EPYC, Intel Xeon).", "melt and quench of the insulator on the channel with PET-MAD, 10 runs (274 atoms): 664 to 2,406 s each on 16 vCPUs (AMD EPYC, Intel Xeon).", "r²SCAN relaxation of the stack in our DFT code, 10 runs (274 atoms): 222 to 612 s each on 16 vCPUs (AMD EPYC, Intel Xeon)."]}